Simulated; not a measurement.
{"material": "amorphous Y₀.₆La₀.₄O₁.₅ on 4H-SiC", "family": "amorphous insulators on GaN and silicon carbide", "design": {"channel": "4H-SiC", "host": "Y", "guest": "La", "share": 0.4, "nitrogen": 0}, "what": "one cell of amorphous Y₀.₆La₀.₄O₁.₅", "formula": "La15Y23O57", "method": "Quenched from the melt with the learned potential PET-MAD, which also gave the vibrations, and relaxed with its cell in r²SCAN (our DFT code). The gap with vibrations is from one snapshot, so its difference from the gap at rest is noisy. A gap is at Γ. It passes over one filled level for every 20 anions, and up to as many empty ones that are spread over fewer than ten atoms. The optical permittivity is from r²SCAN in VASP.", "check_against_measurements": {"summary": "Barriers for holes were compared with 18 photoemission values from three groups, mostly of simple oxides on GaN. A change of insulator within one group's values was 0.63 eV off, against 1.03 eV for predicting no change, but among the metal oxides alone it was hardly better than predicting no change. Barriers for electrons failed the same check (1.6 eV off, no better than no change), and oxynitrides, the interface's own dipole and the other properties are unchecked.", "properties": {"barrier for holes": {"bar": "missed, with an error in a change of 0.63 eV, where 0.5 was allowed and predicting no change gives 1.03", "least_change_taken_as_resolved": "0.65 eV"}}, "failed": {"barrier for electrons": "an error in a change of 1.63 eV, against a bar of 0.50 and 1.60 for predicting no change"}}, "known_limit": "Against 12 measured cases on GaN and SiC, ten of this method's conduction edges were within about 0.8 eV, as often high as low. MgO's was about 3 eV too low, and that of an oxide of Al and Ti 1.5 eV too high. So a change in the barrier for electrons between insulators was no better than predicting none.", "caveats": ["By our own rule, a cell is partly crystallised if its cations' strongest Bragg peak is over half a perfect crystal's. Glassy ones have 0.15 to 0.4 of it, and some lie between.", "The hybrid's gaps of these glasses can miss those of real films by about 2 eV either way. Silica's is 9.9 eV against a measured 8.9 (Afanas'ev and Stesmans, 2000), and MgO's barriers on GaN are 2.3 eV for holes and 0.1 for electrons, against a measured 1.2 and 2.8 (Supardan and colleagues, 2019)."], "quench_ps": 13.8, "partly_crystallised": false, "density_g_cm3": 5.5, "optical_permittivity_zz": 4.065, "gap_ev": {"r2scan": 3.858, "hse06": 4.856, "dielectric_dependent_pbe0": 5.555, "dielectric_dependent_pbe0_with_vibrations": 5.207}, "cations": {"La": {"anions_around": 6.467, "median_bond_angstrom": 2.477}, "Y": {"anions_around": 6.043, "median_bond_angstrom": 2.271}}, "largest_force_left_ev_angstrom": 0.043, "structure_from_learned_potential": {"lattice_angstrom": [[11.554, 0.0, 0.0], [0.0, 11.554, 0.0], [0.0, 0.0, 11.554]], "sites_fractional": [["O", 0.3743, 0.0488, 0.3101], ["O", 0.3952, 0.5445, 0.5766], ["Y", 0.6343, 0.211, 0.6787], ["La", 0.2132, 0.6896, 0.9441], ["La", 0.2475, 0.8984, 0.1654], ["O", 0.5943, 0.0458, 0.8072], ["Y", 0.5211, 0.435, 0.9227], ["O", 0.8652, 0.1701, 0.0292], ["La", 0.8674, 0.7351, 0.8671], ["Y", 0.0494, 0.0499, 0.4006], ["Y", 0.3061, 0.9115, 0.7882], ["La", 0.1678, 0.35, 0.4382], ["O", 0.0508, 0.4619, 0.9146], ["O", 0.3518, 0.3824, 0.3121], ["La", 0.8305, 0.8671, 0.1712], ["Y", 0.3951, 0.3832, 0.6727], ["Y", 0.4463, 0.1474, 0.4555], ["O", 0.4287, 0.8503, 0.6363], ["O", 0.8896, 0.7677, 0.657], ["O", 0.5246, 0.3066, 0.5488], ["O", 0.691, 0.4355, 0.2622], ["Y", 0.733, 0.1237, 0.4094], ["Y", 0.7427, 0.0608, 0.9321], ["O", 0.8826, 0.0501, 0.5055], ["O", 0.5309, 0.5728, 0.0583], ["La", 0.5344, 0.436, 0.404], ["O", 0.6766, 0.7235, 0.1832], ["O", 0.7663, 0.2699, 0.5349], ["Y", 0.0824, 0.7989, 0.6531], ["O", 0.5725, 0.5185, 0.7483], ["O", 0.1963, 0.8976, 0.9618], ["La", 0.0561, 0.0411, 0.9177], ["Y", 0.7175, 0.5498, 0.1149], ["Y", 0.6592, 0.7065, 0.3708], ["Y", 0.922, 0.2096, 0.6267], ["O", 0.0306, 0.4937, 0.3064], ["La", 0.3106, 0.2201, 0.1801], ["O", 0.8563, 0.7531, 0.3486], ["O", 0.0518, 0.6975, 0.8213], ["Y", 0.5524, 0.0347, 0.1909], ["Y", 0.2203, 0.3732, 0.9319], ["La", 0.5489, 0.7746, 0.0106], ["Y", 0.7245, 0.2758, 0.1503], ["O", 0.6452, 0.7514, 0.7909], ["O", 0.7078, 0.5501, 0.4785], ["O", 0.6144, 0.1558, 0.0528], ["O", 0.3946, 0.0426, 0.0777], ["O", 0.6749, 0.7925, 0.5385], ["O", 0.1371, 0.2146, 0.3008], ["O", 0.0499, 0.8733, 0.4704], ["O", 0.0321, 0.2003, 0.79], ["O", 0.2559, 0.7418, 0.3214], ["O", 0.6676, 0.9304, 0.0614], ["Y", 0.193, 0.1689, 0.6884], ["La", 0.8545, 0.4176, 0.4029], ["O", 0.902, 0.3848, 0.1134], ["O", 0.3089, 0.2407, 0.5482], ["Y", 0.7168, 0.6102, 0.6619], ["O", 0.5071, 0.2864, 0.7977], ["O", 0.8505, 0.2274, 0.2971], ["O", 0.9892, 0.3868, 0.5573], ["O", 0.8688, 0.6397, 0.046], ["Y", 0.4366, 0.6546, 0.7466], ["O", 0.4026, 0.7789, 0.8823], ["O", 0.1477, 0.217, 0.0421], ["O", 0.7086, 0.9607, 0.3062], ["O", 0.8563, 0.5276, 0.7591], ["O", 0.7924, 0.1987, 0.7814], ["O", 0.1238, 0.6389, 0.5348], ["O", 0.132, 0.9712, 0.7258], ["O", 0.2521, 0.7344, 0.7127], ["O", 0.8865, 0.9297, 0.93], ["O", 0.1023, 0.7143, 0.1336], ["O", 0.3512, 0.5175, 0.8512], ["La", 0.3581, 0.5867, 0.1992], ["Y", 0.9968, 0.2095, 0.1648], ["O", 0.3244, 0.0978, 0.8036], ["O", 0.3913, 0.3075, 0.0104], ["O", 0.2194, 0.5045, 0.0754], ["La", 0.06, 0.6942, 0.3476], ["O", 0.0858, 0.1747, 0.5323], ["Y", 0.5957, 0.9058, 0.671], ["La", 0.0575, 0.514, 0.7043], ["Y", 0.0265, 0.5316, 0.105], ["La", 0.3309, 0.7146, 0.4993], ["O", 0.4841, 0.6333, 0.3621], ["O", 0.595, 0.067, 0.55], ["O", 0.5808, 0.1929, 0.3054], ["O", 0.6951, 0.3974, 0.9967], ["La", 0.8763, 0.3517, 0.9022], ["O", 0.0169, 0.0107, 0.2133], ["O", 0.373, 0.7633, 0.111], ["Y", 0.4605, 0.1446, 0.9236], ["Y", 0.8509, 0.8622, 0.5023], ["O", 0.2126, 0.3603, 0.7339]]}, "structure_after_r2scan": {"lattice_angstrom": [[11.883, 0.309, 0.221], [0.309, 11.191, 0.136], [0.221, 0.136, 11.458]], "sites_fractional": [["O", 0.3974, 0.0619, 0.3053], ["O", 0.4014, 0.5324, 0.5823], ["Y", 0.6338, 0.2066, 0.6817], ["La", 0.1913, 0.6887, 0.9565], ["La", 0.2564, 0.9114, 0.1543], ["O", 0.5974, 0.0463, 0.8139], ["Y", 0.5259, 0.4275, 0.9283], ["O", 0.8708, 0.1634, 0.0347], ["La", 0.872, 0.7372, 0.863], ["Y", 0.0271, 0.0628, 0.3952], ["Y", 0.3046, 0.9255, 0.7732], ["La", 0.1539, 0.3623, 0.4418], ["O", 0.0519, 0.4697, 0.9244], ["O", 0.3527, 0.3952, 0.3148], ["La", 0.8294, 0.8371, 0.163], ["Y", 0.3793, 0.3586, 0.6712], ["Y", 0.4359, 0.1037, 0.4888], ["O", 0.4075, 0.9431, 0.5982], ["O", 0.9048, 0.7484, 0.6445], ["O", 0.5096, 0.2789, 0.5512], ["O", 0.6903, 0.4341, 0.2643], ["Y", 0.7302, 0.1202, 0.4171], ["Y", 0.7459, 0.0617, 0.932], ["O", 0.8747, 0.0462, 0.5217], ["O", 0.5321, 0.5783, 0.0527], ["La", 0.5396, 0.4244, 0.4136], ["O", 0.6648, 0.7241, 0.1889], ["O", 0.7555, 0.2781, 0.5328], ["Y", 0.0874, 0.8074, 0.642], ["O", 0.5783, 0.5356, 0.7681], ["O", 0.201, 0.9025, 0.954], ["La", 0.0514, 0.0415, 0.9239], ["Y", 0.7097, 0.5501, 0.1122], ["Y", 0.6533, 0.7096, 0.378], ["Y", 0.9092, 0.2146, 0.6275], ["O", 0.0297, 0.4954, 0.3124], ["La", 0.3155, 0.236, 0.2013], ["O", 0.8539, 0.731, 0.3535], ["O", 0.0639, 0.7023, 0.8065], ["Y", 0.5682, 0.0303, 0.1958], ["Y", 0.22, 0.3697, 0.9377], ["La", 0.5409, 0.7934, 0.9984], ["Y", 0.7309, 0.266, 0.1545], ["O", 0.6886, 0.7682, 0.8033], ["O", 0.6995, 0.545, 0.4855], ["O", 0.616, 0.1576, 0.0506], ["O", 0.4316, 0.9905, 0.0666], ["O", 0.6686, 0.7834, 0.5549], ["O", 0.1363, 0.2303, 0.2992], ["O", 0.0377, 0.875, 0.4609], ["O", 0.0162, 0.2161, 0.7908], ["O", 0.2598, 0.7456, 0.3042], ["O", 0.6805, 0.9232, 0.0589], ["Y", 0.1752, 0.1735, 0.6875], ["La", 0.8507, 0.4249, 0.3966], ["O", 0.8966, 0.3847, 0.1265], ["O", 0.2965, 0.2321, 0.5481], ["Y", 0.7186, 0.6115, 0.6709], ["O", 0.5024, 0.287, 0.799], ["O", 0.8742, 0.1991, 0.3097], ["O", 0.974, 0.3972, 0.5562], ["O", 0.8589, 0.6451, 0.0546], ["Y", 0.4186, 0.6343, 0.7462], ["O", 0.4551, 0.8121, 0.8171], ["O", 0.1527, 0.2141, 0.0391], ["O", 0.7111, 0.946, 0.3192], ["O", 0.8552, 0.5245, 0.7737], ["O", 0.7858, 0.2038, 0.7851], ["O", 0.1435, 0.6353, 0.5257], ["O", 0.1276, 0.9793, 0.7234], ["O", 0.269, 0.7537, 0.6898], ["O", 0.8959, 0.9285, 0.9334], ["O", 0.0717, 0.7176, 0.1274], ["O", 0.3456, 0.511, 0.8617], ["La", 0.3675, 0.5805, 0.1901], ["Y", 0.0074, 0.2095, 0.1626], ["O", 0.3143, 0.1197, 0.8093], ["O", 0.3925, 0.3032, 0.021], ["O", 0.2129, 0.4999, 0.0881], ["La", 0.0645, 0.7011, 0.3424], ["O", 0.0732, 0.1772, 0.531], ["Y", 0.5802, 0.9016, 0.6865], ["La", 0.0486, 0.5158, 0.704], ["Y", 0.0181, 0.5274, 0.113], ["La", 0.3325, 0.712, 0.4859], ["O", 0.4848, 0.6336, 0.3624], ["O", 0.6137, 0.0557, 0.5615], ["O", 0.6064, 0.1944, 0.2944], ["O", 0.6965, 0.3917, 0.9999], ["La", 0.8793, 0.3526, 0.9049], ["O", 0.061, 0.0118, 0.2048], ["O", 0.3497, 0.747, 0.0686], ["Y", 0.4584, 0.136, 0.927], ["Y", 0.8419, 0.8542, 0.503], ["O", 0.1996, 0.3682, 0.7323]]}, "run_times": ["r²SCAN and HSE06 on the channel's crystal in our DFT code (8 atoms): 8 s on 16 vCPUs (Intel Xeon).", "melt, quench and vibrations of the glass with PET-MAD, 6 runs (95 atoms): 1,734 to 2,114 s each on 4 vCPUs (AMD EPYC).", "r²SCAN relaxation of the glass in our DFT code, 6 runs (95 atoms): 116 to 530 s each on 16 vCPUs (AMD EPYC, Intel Xeon).", "levels of the glass in our DFT code, once with HSE06 and twice with dielectric-dependent PBE0, 6 runs (95 atoms): 254 to 1,457 s each on 16 vCPUs (AMD EPYC, Intel Xeon).", "melt and quench of the insulator on the channel with PET-MAD, 10 runs (270 atoms): 1,200 to 3,669 s each on 16 vCPUs (AMD EPYC).", "r²SCAN relaxation of the stack in our DFT code, 10 runs (366 atoms): 205 to 463 s each on 16 vCPUs (AMD EPYC, Intel Xeon)."]}